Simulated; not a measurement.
{"formula": "La8GeSb5", "space_group": "I-4", "property": "relaxed structure and formation energy", "method": {"name": "r²SCAN+rVV10", "program": "dft"}, "notes": ["A learned potential took the relaxation's first steps, and DFT finished it. No distortion of lower symmetry was looked for, except any that an order of spins or orbitals brings, so the crystal may be unstable against one.", "The values with spin–orbit coupling rest on a further run, with no atom moved. All the others leave it out.", "The hull is built from a list of measured and predicted phases of these elements, in the same method. Most of those were relaxed by a learned potential and then loosely by DFT, which in a few left the potential's cell as it was.", "The states at the Fermi level are averaged over about 0.1 eV.", "A label such as La1 counts that element's sites, in the structure's order.", "The formation energy is relative to double hcp La, diamond Ge and rhombohedral Sb.", "Our list of phases has no other structure of this formula, so none was compared."], "structure": {"cell": {"a": 9.602, "c": 9.675}, "sites": [["La", "8g", 0.07, 0.1772, 0.3005], ["La", "8g", 0.0703, 0.3085, 0.9484], ["Ge", "2a", 0, 0, 0], ["Sb", "2c", 0, 0.5, 0.25], ["Sb", "8g", 0.1211, 0.2517, 0.6235]], "relaxed_in": "r²SCAN+rVV10", "before_relaxation": {"source": "a calculated one from the Alexandria database", "space_group": "I-4", "cell": {"a": 9.632, "c": 9.711}, "sites": [["La", "8g", 0.0703, 0.177, 0.3005], ["La", "8g", 0.0705, 0.3092, 0.9481], ["Ge", "2a", 0, 0, 0], ["Sb", "2c", 0, 0.5, 0.25], ["Sb", "8g", 0.1213, 0.2516, 0.6234]]}}, "values": {"formation_energy_eV_per_atom": -1.275, "energy_above_hull_meV_per_atom": 9, "cohesive_energy_eV_per_atom": 4.98, "band_gap_eV": 0.0, "states_at_fermi_level_per_eV_per_atom": 1.09, "unenhanced_sommerfeld_coefficient_mJ_per_K2_per_mol_of_atoms": 2.58, "density_g_per_cm3": 6.67, "volume_Å3_per_atom": 31.86, "magnetic_order": "none", "formation_energy_with_spin_orbit_eV_per_atom": -1.277, "band_gap_with_spin_orbit_eV": 0.0, "states_at_fermi_level_with_spin_orbit_per_eV_per_atom": 1.09, "dimensions_of_bonding": 3, "is_polar": false, "nearest_neighbours_Å": {"La–Ge": 3.08, "La–Sb": 3.21}, "neighbours": {"La1": "5 Sb at 3.21 to 3.49 Å, 1 Ge at 3.43 Å and 3 La (1 at 3.63, 1 at 3.66 and 1 at 3.74 Å)", "La2": "1 Ge at 3.08 Å, 5 Sb at 3.21 to 3.52 Å and 3 La (1 at 3.63, 1 at 3.74 and 1 at 3.92 Å)", "Ge": "8 La (4 at 3.08 and 4 at 3.43 Å)", "Sb1": "8 La (4 at 3.21 and 4 at 3.51 Å)", "Sb2": "8 La at 3.21 to 3.52 Å"}, "lowest_mixture_of_other_formulas": [{"formula": "La5GeSb2", "space_group": "Pnma", "share_of_atoms": 0.571, "formation_energy_eV_per_atom": -1.107, "structure_is_by_analogy": true}, {"formula": "LaSb", "space_group": "Fm-3m", "share_of_atoms": 0.429, "formation_energy_eV_per_atom": -1.52, "structure_is_from": "the Materials Project"}], "energy_above_that_mixture_meV_per_atom": 9}, "notes_on_the_results": {"notes": ["The relaxed crystal is itself among the listed phases, one from Alexandria.", "Weak moments appear on a coarse mesh of k-points, but not on the finest."], "on_the_method": {"known_error": "On compounds with a large volume per atom in our tests, it missed measured formation enthalpies by 0.06 eV per atom and volumes by 1.7% on average. Its competing phases and elements may have used any of our builds. Put on one zero, their energies agreed within 0.13 meV per atom in nine of ten, but about one magnetic run in fifty ended in another state."}}, "run_times": {"relaxation_and_ground_state": ["The learned potential PET-MAD, first guess at the structure, which DFT may not use (14 atoms): 12 s on 4 vCPUs (Intel Xeon).", "r²SCAN+rVV10 single point, 8 runs (14 atoms): from 28 s to 5.8 min (both of those: 72 k-points, spin-polarised, light settings) on 4 vCPUs, summing to 18 min.", "r²SCAN+rVV10 single point, 6 runs (14 atoms, spin-polarised): from 16 s (72 k-points, light settings) to 1.7 min (192 k-points) on 16 vCPUs, summing to 3.8 min.", "r²SCAN+rVV10 single point, 5 runs (14 atoms, 72 k-points, spin-polarised, light settings): 4 to 5 s each on one H100 GPU, summing to 21 s.", "r²SCAN+rVV10 relaxation (14 atoms, 96 k-points, spin-polarised, 5 steps): 7 s on one H100 GPU.", "r²SCAN+rVV10 single point with band energies (14 atoms, 96 k-points, bands at 89 k-points): 1.8 min on 4 vCPUs (Intel Xeon 6975P-C).", "r²SCAN+rVV10 single point with density of states (14 atoms, 45 k-points, 360-point k-mesh for the density of states): 34 s on 4 vCPUs (AMD EPYC).", "r²SCAN+rVV10+SOC single point with density of states (14 atoms, 45 k-points, 360-point k-mesh for the density of states): 86 s on 16 vCPUs (AMD EPYC).", "Together these used 2.7 vCPU-hours and 29 s of an H100."]}}